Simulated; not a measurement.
{"formula": "Rh3Pd2B2", "space_group": "C2/m", "property": "relaxed structure and formation energy", "method": {"name": "r²SCAN", "program": "dft", "known_error": "On alloys and other crystals with few anions or none in our tests, it missed measured formation enthalpies by 0.05 eV per atom and volumes by 1.5% on average. Its competing phases and elements may have used any of our builds. Put on one zero, their energies agreed within 0.13 meV per atom in nine of ten, but about one magnetic run in fifty ended in another state."}, "notes": ["A learned potential took the relaxation's first steps, and DFT finished it. No distortion of lower symmetry was looked for, except any that an order of spins or orbitals brings, so the crystal may be unstable against one.", "The hull is built from a list of measured and predicted phases of these elements, in the same method. Most of those were relaxed by a learned potential and then loosely by DFT, which in a few left the potential's cell as it was.", "In our tests the cohesive energies of 22 transition metals missed by 0.4 eV per atom on average, and a compound carries its elements' errors in proportion.", "The states at the Fermi level are averaged over about 0.1 eV.", "A label such as Rh1 counts that element's sites, in the structure's order.", "The formation energy is relative to fcc Rh, fcc Pd (ferromagnetic in r²SCAN, unlike the real metal; the moments lower that metal by about 10 meV per Pd atom) and α-rhombohedral B.", "Our list of phases has no other structure of this formula, so none was compared."], "caution": "Some of these results are doubtful; see the notes after them.", "values": {"formation_energy_eV_per_atom": -0.24, "energy_above_hull_meV_per_atom": 64, "cohesive_energy_eV_per_atom": 5.51, "band_gap_eV": 0.0, "states_at_fermi_level_per_eV_per_atom": 0.77, "unenhanced_sommerfeld_coefficient_mJ_per_K2_per_mol_of_atoms": 1.82, "density_g_per_cm3": 10.65, "volume_Å3_per_atom": 12.09, "magnetic_order": "ferromagnetic", "kind_of_order_is_decided_in_this_method": false, "net_moment_μB_per_formula_unit": 0.44, "dimensions_of_bonding": 3, "is_polar": false, "nearest_neighbours_Å": {"Rh–B": 2.07, "Pd–B": 2.18}, "neighbours": {"Rh1": "4 B at 2.20 Å, 4 Rh (2 at 2.75 and 2 at 2.84 Å) and 6 Pd (2 at 2.77 and 4 at 2.86 Å)", "Rh2": "3 B (2 at 2.07 and 1 at 2.67 Å, the nearest two 87° apart), 6 Rh at 2.66 to 2.84 Å and 5 Pd (1 at 2.84, 2 at 2.87 and 2 at 2.90 Å)", "Pd": "2 B at 2.18 Å (81° apart), 8 Rh at 2.77 to 2.90 Å and 4 Pd (2 at 2.84 and 2 at 3.04 Å) [1 more B at 2.88 Å]", "B": "5 Rh (2 at 2.07, 2 at 2.20 and 1 at 2.67 Å) and 2 Pd at 2.18 Å"}, "lowest_mixture_of_other_formulas": [{"formula": "RhPdB", "space_group": "Fdd2", "share_of_atoms": 0.857, "formation_energy_eV_per_atom": -0.354, "structure_is_by_analogy": true}, {"formula": "Rh", "share_of_atoms": 0.143}], "energy_above_that_mixture_meV_per_atom": 64}, "structure": {"cell": {"a": 9.049, "b": 2.842, "c": 7.044, "beta": 110.8}, "sites": [["Rh", "2a", 0, 0, 0], ["Rh", "4i", 0.1112, 0, 0.4171], ["Pd", "4i", 0.3245, 0, 0.2026], ["B", "4i", 0.3507, 0, 0.7738]], "relaxed_in": "r²SCAN", "before_relaxation": {"source": "a calculated one from the Alexandria database", "space_group": "C2/m", "cell": {"a": 9.137, "b": 2.865, "c": 7.102, "beta": 110.74}, "sites": [["Rh", "2a", 0, 0, 0], ["Rh", "4i", 0.112, 0, 0.4168], ["Pd", "4i", 0.3249, 0, 0.2025], ["B", "4i", 0.3504, 0, 0.7743]]}}, "notes_on_the_results": {"notes": ["The magnetic order is undecided, since the lowest states are too close to rank with confidence. DFT often gives a metal weak moments that the real one lacks, so this one's may not be real."]}, "run_times": {"relaxation_and_ground_state": ["The learned potential PET-MAD, first guess at the structure, which DFT may not use (7 atoms): 15 s on 4 vCPUs (AMD EPYC).", "r²SCAN single point, 9 runs (7 atoms): from 12 s (400 k-points, light settings) to 33 s (400 k-points, spin-polarised, light settings) on 4 vCPUs (AMD EPYC), summing to 3.2 min.", "r²SCAN single point, 5 runs: from 12 s (14 atoms, 256 k-points, spin-polarised, light settings) to 23 s (14 atoms, 200 k-points, spin-polarised, light settings) on 16 vCPUs (AMD EPYC), summing to 81 s.", "r²SCAN relaxation, 3 runs (7 atoms): from 9 s (432 k-points, 5 steps) to 35 s (1,152 k-points, spin-polarised, 5 steps) on 16 vCPUs (AMD EPYC), summing to 63 s.", "r²SCAN single point with band energies (7 atoms, 1,152 k-points, bands at 697 k-points, spin-polarised): 27 s on 16 vCPUs (AMD EPYC).", "Together these used 60 vCPU-minutes."]}}